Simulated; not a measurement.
{"material": "amorphous Ge₀.₉Ti₀.₁O₂ on monolayer WS₂", "family": "amorphous insulators on monolayer channels", "design": {"channel": "WS2", "host": "Ge", "guest": "Ti", "share": 0.1, "nitrogen": 0}, "what": "one cell of amorphous Ge₀.₉Ti₀.₁O₂", "formula": "Ti4Ge34O76", "method": "Quenched from the melt with the learned potential PET-MAD, which also gave the vibrations, and relaxed with its cell in r²SCAN (our DFT code). The gap with vibrations is from one snapshot, so its difference from the gap at rest is noisy. A gap is at Γ. It passes over one filled level for every 20 anions, and up to as many empty ones that are spread over fewer than ten atoms. The optical permittivity is from r²SCAN in VASP.", "check_against_measurements": {"summary": "This method failed its check, against 20 barriers for holes by photoemission on MoS₂ and WS₂ of one or more layers. A change of insulator was 1.31 eV off (root mean square), where 0.5 was allowed and predicting no change gives 1.28. The values were 1.0 eV off, and the worst, one each of TiO₂ and ZnO, 2.5 eV. Three changes of channel on silica were 0.95 eV off, against 0.57. Six conduction edges by internal photoemission were from 0.4 eV too low to 1.4 eV too high. These figures are from before hydrogen was tethered to the anions in the melt. The channel's gap, which the barrier for electrons subtracts, is unchecked, as are the density, the permittivity and the bonds.", "properties": {}}, "caveats": ["By our own rule, a cell is partly crystallised if its cations' strongest Bragg peak is over half a perfect crystal's. Glassy ones have 0.15 to 0.4 of it, and some lie between.", "The hybrid's gaps of these glasses can miss those of real films by about 2 eV either way. Silica's is 9.9 eV against a measured 8.9 (Afanas'ev and Stesmans, 2000)."], "quench_ps": 14.7, "partly_crystallised": false, "density_g_cm3": 3.56, "optical_permittivity_zz": 2.674, "gap_ev": {"r2scan": 3.949, "hse06": 5.128, "dielectric_dependent_pbe0": 7.193, "dielectric_dependent_pbe0_with_vibrations": 6.832}, "cations": {"Ge": {"anions_around": 4.029, "median_bond_angstrom": 1.747}, "Ti": {"anions_around": 4.5, "median_bond_angstrom": 1.83}}, "largest_force_left_ev_angstrom": 0.036, "structure_from_learned_potential": {"lattice_angstrom": [[12.166, 0.0, 0.0], [0.0, 12.166, 0.0], [0.0, 0.0, 12.166]], "sites_fractional": [["O", 0.5804, 0.8736, 0.6147], ["O", 0.6425, 0.9062, 0.2607], ["O", 0.5245, 0.5335, 0.426], ["Ge", 0.8999, 0.9337, 0.8069], ["Ge", 0.4582, 0.9431, 0.9713], ["O", 0.9081, 0.4913, 0.8712], ["O", 0.7144, 0.2856, 0.1543], ["Ge", 0.9219, 0.8536, 0.0277], ["Ge", 0.3149, 0.8711, 0.381], ["O", 0.1794, 0.0152, 0.5646], ["Ge", 0.1932, 0.2298, 0.9001], ["O", 0.0482, 0.0513, 0.3856], ["O", 0.0912, 0.5534, 0.9945], ["Ge", 0.6427, 0.5993, 0.3828], ["Ge", 0.7146, 0.1093, 0.4647], ["Ge", 0.2826, 0.3055, 0.5066], ["Ti", 0.2478, 0.5024, 0.7026], ["O", 0.7958, 0.933, 0.7094], ["Ge", 0.2617, 0.7563, 0.6119], ["O", 0.9083, 0.8177, 0.8887], ["O", 0.3735, 0.5461, 0.2493], ["O", 0.9968, 0.1476, 0.1921], ["Ge", 0.3746, 0.5502, 0.9271], ["Ge", 0.2605, 0.5385, 0.1612], ["O", 0.9641, 0.9339, 0.5468], ["O", 0.8486, 0.2378, 0.7698], ["O", 0.2343, 0.1744, 0.7704], ["Ge", 0.516, 0.0064, 0.5903], ["O", 0.7636, 0.577, 0.4593], ["Ge", 0.1033, 0.7264, 0.4213], ["O", 0.3362, 0.3919, 0.408], ["O", 0.6241, 0.1797, 0.3776], ["O", 0.1835, 0.8182, 0.3462], ["O", 0.8766, 0.3392, 0.5735], ["O", 0.9997, 0.9702, 0.0524], ["Ti", 0.6677, 0.2992, 0.2977], ["Ge", 0.891, 0.2141, 0.636], ["O", 0.786, 0.865, 0.0764], ["O", 0.7065, 0.4236, 0.957], ["O", 0.3139, 0.4851, 0.0388], ["O", 0.3435, 0.4677, 0.8137], ["O", 0.0174, 0.3841, 0.3994], ["O", 0.3135, 0.2472, 0.9759], ["Ge", 0.8203, 0.5943, 0.2176], ["O", 0.3464, 0.818, 0.5131], ["O", 0.5115, 0.5856, 0.9493], ["O", 0.0323, 0.9674, 0.7598], ["O", 0.5013, 0.9616, 0.4452], ["O", 0.8864, 0.9415, 0.2668], ["O", 0.8012, 0.7645, 0.5689], ["Ti", 0.8838, 0.4313, 0.4594], ["Ge", 0.18, 0.0779, 0.4317], ["O", 0.6086, 0.7389, 0.3999], ["O", 0.7317, 0.9466, 0.4653], ["O", 0.1327, 0.7884, 0.9347], ["O", 0.862, 0.539, 0.0942], ["O", 0.1496, 0.4545, 0.2061], ["O", 0.1276, 0.7461, 0.5618], ["O", 0.3058, 0.6223, 0.637], ["Ge", 0.663, 0.3046, 0.0235], ["Ge", 0.7758, 0.8651, 0.2199], ["O", 0.2266, 0.3896, 0.6081], ["Ge", 0.6023, 0.8592, 0.4711], ["O", 0.6842, 0.5532, 0.2512], ["O", 0.9863, 0.7424, 0.0945], ["O", 0.1943, 0.2199, 0.4333], ["O", 0.565, 0.7351, 0.1277], ["O", 0.7301, 0.6518, 0.947], ["O", 0.1278, 0.1302, 0.9795], ["O", 0.2908, 0.0131, 0.3664], ["O", 0.2559, 0.8346, 0.7313], ["O", 0.6932, 0.1951, 0.935], ["Ge", 0.4416, 0.4542, 0.3366], ["Ge", 0.8259, 0.1707, 0.8924], ["Ge", 0.2605, 0.8049, 0.8709], ["Ge", 0.8028, 0.528, 0.9633], ["O", 0.0243, 0.1615, 0.6333], ["O", 0.3225, 0.9168, 0.9332], ["Ge", 0.006, 0.1141, 0.0529], ["Ge", 0.8763, 0.6673, 0.4962], ["O", 0.8192, 0.1107, 0.5681], ["Ge", 0.9357, 0.074, 0.3002], ["O", 0.4563, 0.2439, 0.7911], ["Ge", 0.8277, 0.9066, 0.5735], ["O", 0.8036, 0.7304, 0.2607], ["O", 0.1417, 0.5939, 0.3795], ["O", 0.9469, 0.5529, 0.5398], ["Ge", 0.5193, 0.8506, 0.2015], ["O", 0.3201, 0.6789, 0.896], ["O", 0.1027, 0.3416, 0.8861], ["Ge", 0.4466, 0.2142, 0.9324], ["O", 0.6134, 0.1086, 0.5787], ["O", 0.8223, 0.1398, 0.3562], ["O", 0.4134, 0.8164, 0.2915], ["O", 0.5434, 0.8353, 0.9236], ["O", 0.5328, 0.3633, 0.2772], ["O", 0.8462, 0.0297, 0.8975], ["O", 0.412, 0.0327, 0.6844], ["Ge", 0.0517, 0.4769, 0.8796], ["O", 0.4667, 0.9502, 0.1146], ["O", 0.7643, 0.3745, 0.3794], ["O", 0.5195, 0.3016, 0.0182], ["Ge", 0.1078, 0.6896, 0.0364], ["Ge", 0.0648, 0.49, 0.3165], ["Ge", 0.3659, 0.1696, 0.708], ["O", 0.4877, 0.0757, 0.9303], ["O", 0.376, 0.2201, 0.5742], ["O", 0.2103, 0.6731, 0.1369], ["Ti", 0.5927, 0.7052, 0.9828], ["O", 0.924, 0.5396, 0.3033], ["O", 0.1164, 0.5345, 0.7649], ["O", 0.9617, 0.7457, 0.4094], ["O", 0.9158, 0.2121, 0.996], ["Ge", 0.0505, 0.0196, 0.6265]]}, "structure_after_r2scan": {"lattice_angstrom": [[12.087, 0.031, 0.322], [0.031, 12.083, -0.064], [0.322, -0.064, 12.391]], "sites_fractional": [["O", 0.5667, 0.8743, 0.6215], ["O", 0.6344, 0.9021, 0.2539], ["O", 0.5159, 0.5331, 0.417], ["Ge", 0.8947, 0.9403, 0.8089], ["Ge", 0.4674, 0.9439, 0.9697], ["O", 0.9099, 0.4819, 0.8848], ["O", 0.6997, 0.257, 0.1481], ["Ge", 0.93, 0.8644, 0.0311], ["Ge", 0.3201, 0.8609, 0.3825], ["O", 0.1729, 0.004, 0.5497], ["Ge", 0.1954, 0.2376, 0.9155], ["O", 0.0715, 0.0392, 0.3475], ["O", 0.0934, 0.5705, 0.9947], ["Ge", 0.6398, 0.595, 0.3799], ["Ge", 0.7213, 0.104, 0.4857], ["Ge", 0.2746, 0.3039, 0.5119], ["Ti", 0.2428, 0.4989, 0.7025], ["O", 0.7963, 0.9014, 0.719], ["Ge", 0.2563, 0.75, 0.6109], ["O", 0.9228, 0.8315, 0.8939], ["O", 0.3755, 0.5298, 0.2398], ["O", 0.9619, 0.1659, 0.2019], ["Ge", 0.3771, 0.5513, 0.9137], ["Ge", 0.2653, 0.5354, 0.1541], ["O", 0.9552, 0.933, 0.5394], ["O", 0.8991, 0.2447, 0.768], ["O", 0.2278, 0.1809, 0.784], ["Ge", 0.5026, 0.0063, 0.5892], ["O", 0.7577, 0.5645, 0.4529], ["Ge", 0.1051, 0.7162, 0.424], ["O", 0.3272, 0.4001, 0.4203], ["O", 0.6563, 0.1549, 0.3706], ["O", 0.1888, 0.8085, 0.3517], ["O", 0.8514, 0.3313, 0.5625], ["O", 0.9901, 0.991, 0.0505], ["Ti", 0.6635, 0.281, 0.2931], ["Ge", 0.8895, 0.2147, 0.6303], ["O", 0.7914, 0.8632, 0.0813], ["O", 0.7026, 0.4484, 0.0147], ["O", 0.3188, 0.4879, 0.0285], ["O", 0.3408, 0.4655, 0.8066], ["O", 0.0104, 0.3734, 0.3832], ["O", 0.3192, 0.2435, 0.9803], ["Ge", 0.8253, 0.6046, 0.2179], ["O", 0.3456, 0.8098, 0.5126], ["O", 0.5146, 0.587, 0.928], ["O", 0.0212, 0.9859, 0.7485], ["O", 0.4998, 0.9539, 0.4491], ["O", 0.8703, 0.9566, 0.272], ["O", 0.7927, 0.7494, 0.5668], ["Ti", 0.874, 0.4174, 0.4465], ["Ge", 0.1852, 0.0703, 0.4214], ["O", 0.6131, 0.7358, 0.4071], ["O", 0.7304, 0.9411, 0.4813], ["O", 0.1489, 0.8073, 0.9485], ["O", 0.8738, 0.5778, 0.088], ["O", 0.1511, 0.4515, 0.1963], ["O", 0.124, 0.7338, 0.5627], ["O", 0.3045, 0.6167, 0.6352], ["Ge", 0.6626, 0.3111, 0.0261], ["Ge", 0.7737, 0.8684, 0.222], ["O", 0.2079, 0.3855, 0.6125], ["Ge", 0.5994, 0.8537, 0.4816], ["O", 0.6877, 0.5594, 0.2476], ["O", 0.0008, 0.7649, 0.104], ["O", 0.2038, 0.2127, 0.4307], ["O", 0.567, 0.7273, 0.1162], ["O", 0.7372, 0.6565, 0.9317], ["O", 0.1264, 0.1536, 0.0092], ["O", 0.3031, 0.0038, 0.3641], ["O", 0.2437, 0.83, 0.7287], ["O", 0.7055, 0.2395, 0.9077], ["Ge", 0.4349, 0.447, 0.3364], ["Ge", 0.8376, 0.1872, 0.8834], ["Ge", 0.269, 0.8112, 0.8641], ["Ge", 0.8062, 0.5385, 0.9727], ["O", 0.0209, 0.1616, 0.5923], ["O", 0.3427, 0.9253, 0.907], ["Ge", 0.9939, 0.1336, 0.0663], ["Ge", 0.8711, 0.6535, 0.4905], ["O", 0.7919, 0.1109, 0.613], ["Ge", 0.9385, 0.0763, 0.312], ["O", 0.4596, 0.2331, 0.7912], ["Ge", 0.8241, 0.8898, 0.5812], ["O", 0.8094, 0.7385, 0.2711], ["O", 0.1414, 0.5832, 0.3751], ["O", 0.9398, 0.5363, 0.5272], ["Ge", 0.5182, 0.8418, 0.194], ["O", 0.3209, 0.6808, 0.8875], ["O", 0.1144, 0.3556, 0.9007], ["Ge", 0.4538, 0.2133, 0.9318], ["O", 0.5941, 0.1144, 0.5726], ["O", 0.8598, 0.133, 0.4191], ["O", 0.4194, 0.8011, 0.2923], ["O", 0.5581, 0.8384, 0.9208], ["O", 0.5249, 0.3434, 0.2901], ["O", 0.829, 0.0436, 0.8866], ["O", 0.3931, 0.0339, 0.6813], ["Ge", 0.0548, 0.4859, 0.8892], ["O", 0.4523, 0.9338, 0.1107], ["O", 0.7613, 0.3651, 0.3591], ["O", 0.5203, 0.3097, 0.0101], ["Ge", 0.1201, 0.7031, 0.043], ["Ge", 0.0634, 0.4846, 0.3089], ["Ge", 0.3585, 0.1736, 0.7136], ["O", 0.5081, 0.0797, 0.9483], ["O", 0.3703, 0.2295, 0.5839], ["O", 0.219, 0.6736, 0.138], ["Ti", 0.5966, 0.7031, 0.9716], ["O", 0.9248, 0.5383, 0.2945], ["O", 0.1136, 0.5418, 0.7703], ["O", 0.9631, 0.7376, 0.4137], ["O", 0.9093, 0.2234, 0.9969], ["Ge", 0.0419, 0.0201, 0.6125]]}, "run_times": ["r²SCAN and HSE06 on the channel in our DFT code, 2 runs (3 to 12 atoms): 22 to 28 s each on 16 vCPUs (AMD EPYC, Intel Xeon).", "melt, quench and vibrations of the glass with PET-MAD, 6 runs (114 atoms): 1,868 to 2,656 s each on 4 vCPUs (AMD EPYC).", "r²SCAN relaxation of the glass in our DFT code, 6 runs (114 atoms): 169 to 753 s each on 16 vCPUs (AMD EPYC).", "levels of the glass in our DFT code, once with HSE06 and twice with dielectric-dependent PBE0, 6 runs (114 atoms): 479 to 889 s each on 16 vCPUs (AMD EPYC, Intel Xeon).", "melt and quench of the film with PET-MAD, 16 runs (135 atoms): 2,053 to 2,672 s each on 4 vCPUs (AMD EPYC).", "relaxation of the sheet on the film with PET-MAD and D3, 16 runs (171 atoms): 471 to 652 s each on 4 vCPUs (AMD EPYC).", "r²SCAN+rVV10 relaxation of the stack in our DFT code, 16 runs (171 atoms): 88 to 171 s each on 16 vCPUs (AMD EPYC, Intel Xeon)."]}